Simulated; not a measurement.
{"formula": "CsRbSiSe2S", "space_group": "C2/m", "property": "refractive index and optical absorption", "method": {"name": "r²SCAN+rVV10 by independent particles, moved to HSE06's gap, without excitons, local fields, phonons or spin–orbit coupling", "program": "dft", "known_error": "In our tests on 54 crystals with direct gaps over 1.2 eV, it missed the refractive index measured below the gap by 3% on average, while Abbe numbers were about a quarter too high, and absorption near the edge was often only half the measured."}, "notes": ["The onsets share the error of HSE06's gap. In our tests on 150 semiconductors to which it gave 1 to 4 eV, HSE06 missed the measured gap by 0.3 eV on average, and was up to about 1 eV too narrow in ionic ones.", "Coordinates of k are in the reciprocal axes of the conventional cell.", "The remaining notes are on the crystal's structure and ground state.", "The gap in r²SCAN+rVV10 is typically 20 to 30% too narrow, by our tests."], "structure": {"cell": {"a": 13.957, "b": 7.126, "c": 10.135, "beta": 127.42}, "sites": [["Cs", "4i", 0.2093, 0, 0.8199], ["Rb", "4i", 0.4203, 0, 0.6477], ["Si", "4i", 0.1131, 0, 0.1762], ["Se", "4i", 0.1101, 0, 0.3921], ["Se", "4i", 0.2952, 0, 0.2373], ["S", "4g", 0, 0.2273, 0]], "relaxed_in": "r²SCAN+rVV10", "starting_structure": "a calculated one from the Open Quantum Materials Database"}, "values": {"refractive_index_at_long_wavelengths": 1.97, "electronic_permittivity": 3.87, "refractive_index_at_589_nm": 2.03, "refractive_index_at_589_nm_by_polarisation": {"along b": 1.93, "at 60° from c": 2.06, "at 23° from a": 2.1}, "birefringence_at_long_wavelengths": 0.139, "birefringence_at_589_nm": 0.172, "abbe_number": 20, "onset_of_direct_absorption_at_1_per_μm_eV": 3.9, "onset_above_band_gap_eV": 0.39, "onset_of_direct_absorption_at_10_per_μm_eV": 4.32, "direct_absorption_at_589_nm_per_μm": 0, "efficiency_of_an_ideal_solar_cell_0.5_μm_thick_by_direct_absorption_percent": 0.2}, "ground_state": {"method": "r²SCAN+rVV10", "program": "dft", "energy_above_hull_meV_per_atom": 0, "magnetic_order": "none"}, "notes_on_the_results": {"notes": ["Every transition is moved up by 0.62 eV, which makes the least direct gap 3.56 eV, as in HSE06. The band gap in HSE06 is 3.51 eV, and without phonons nothing is absorbed between the two.", "The transition across r²SCAN+rVV10's least direct gap, at the zone-boundary point k = (1, 0, −0.5), is forbidden or nearly so: its Kane energy 2|p|²/m is under 0.01 eV. The first transition at that point whose mean Kane energy is 1 eV or more lies 2.04 eV higher.", "Direct absorption that is under 1 per μm, but can still matter in a thick piece, begins at the least direct gap of 3.56 eV.", "Some polarisation reaches 1 per μm at 3.81 eV, and at 4.14 eV all of them do, a spread of 0.33 eV. The first polarisation lies perpendicular to the ab plane and the last along b, 90° apart.", "Up to 11 eV, the mean ε₂, smoothed by 0.1 eV, has peaks of 2.6 at 4.8 eV and 7.4 at 8.0 eV."]}, "run_times": {"this_property": ["HSE06 single point with band energies (12 atoms, 30 k-points, bands at 5 k-points): 17 s on 16 vCPUs (AMD EPYC).", "r²SCAN+rVV10 single point with independent-particle optics (12 atoms, 45 k-points, 129 bands, k·p interpolation between the k-points): 71 s on 4 vCPUs (AMD EPYC).", "r²SCAN+rVV10 single point with independent-particle optics (12 atoms, 45 k-points, 1 k-point for the optics, 29 empty bands): 33 s on 4 vCPUs (AMD EPYC).", "Together these used 11 vCPU-minutes."]}}